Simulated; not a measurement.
{"formula": "V3Cl8", "space_group": "C2/m", "property": "band gap", "method": {"name": "HSE06, without phonons or spin–orbit coupling", "program": "dft", "known_error": "In our tests on 44 magnetic insulators of 3d metals, HSE06 missed the measured gap, mostly an edge of absorption, by 0.7 eV on average, and was usually too wide."}, "notes": ["The least direct gap is taken within one spin.", "HSE06 can hold up moments and open a false gap in a compound that is really a metal, as many with one d electron or a mixed valence are.", "Coordinates of k are in the reciprocal axes of the conventional cell.", "The remaining notes are on the crystal's structure and ground state.", "r²SCAN+U+rVV10 can choose the wrong magnetic order, or give one to a crystal that really has none.", "With a U, an order of the d orbitals can distort a crystal far more than it really does."], "caution": "The crystal's structure or ground state is in some doubt; see the notes after the results.", "values": {"band_gap_eV": 1.07, "gap_type": "indirect", "valence_top_at": "zone-boundary point k = (0.5, 0.5, −0.5)", "conduction_bottom_at": "zone-boundary point k = (1, 0, 0)", "least_direct_gap_eV": 1.1, "least_direct_gap_at": "zone-boundary point k = (1, 0, −0.5)", "sizes_of_the_largest_moments_within_atomic_spheres_μB": {"V": 2.43}}, "structure": {"cell": {"a": 12.303, "b": 7.074, "c": 5.701, "beta": 90.29}, "sites": [["V", "2a", 0, 0, 0], ["V", "4e", 0.25, 0.25, 0], ["Cl", "4i", 0.1686, 0, 0.2455], ["Cl", "4i", 0.3261, 0, 0.7708], ["Cl", "8j", 0.0908, 0.2433, 0.7705]], "relaxed_in": "r²SCAN+U+rVV10 (U = 1 eV on V)", "starting_structure": "a guess, made by putting other elements into another crystal's structure, and relaxing or resizing it with learned potentials"}, "ground_state": {"method": "r²SCAN+U+rVV10", "program": "dft", "energy_above_hull_meV_per_atom": 9, "band_gap_eV": 0.19, "magnetic_order": "ferromagnetic", "kind_of_order_is_decided_in_this_method": false}, "notes_on_the_results": {"notes": ["Both edges belong to the majority spin.", "The remaining notes are on the crystal's structure and ground state.", "The crystal's relaxation began in space group P-3m1 with 22 atoms in the primitive cell, and didn't keep that symmetry.", "The magnetic order is undecided, since the lowest states are too close to rank with confidence."]}, "run_times": {"this_property": ["HSE06 single point with band energies, 2 runs (11 atoms, 30 k-points, spin-polarised): 45 s (bands at 5 k-points) and 61 s (bands at 6 k-points) on 16 vCPUs (Intel Xeon)."]}}